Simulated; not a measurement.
{"series": "Loss of X from MoX2 as a radical, in the gas", "what_changes": "the ligand X", "about": "These values are gathered from the members' own records, and the series may have further members that aren't given here. A pair of members is compared in the methods that have both. The methods disagree on it if two put it in opposite orders, each by more than any stated margin, and it's otherwise too close to tell if one is within that margin. Signs are counted likewise. A percentage is null where the mean size is within the margin. Agreement between methods doesn't show that they're right.", "quantities": [{"quantity": "the reaction's enthalpy at 298 K, in kJ/mol", "methods_and_checks": ["Single points, in Gaussian bases, on PBE0-D3(BJ) structures, with shared vibrational and spin–orbit terms. CCSD(T) is in a triple-zeta basis, with MP2's correction to quadruple zeta. A member may never have been made. The check that follows covers only the members that are marked as within it. On 30 measured transition metals' bond enthalpies (nearly all to F, Cl or methyl, and none of them to Zr or Hf), ωB97M-V is off by a mean of 18 kJ/mol (4.8%), and passes the marks that were set beforehand."], "members": [{"member": "MoF2 (X = F)", "note": "It's within the check.", "ωB97M-V": 510.1, "PBE0-D3(BJ)": 496.4, "r²SCAN-D4": 508.6, "ωB97M(2)": 514.0, "CCSD(T)": 506.9}, {"member": "MoCl2 (X = Cl)", "note": "It's within the check.", "ωB97M-V": 384.6, "PBE0-D3(BJ)": 380.4, "r²SCAN-D4": 386.4, "ωB97M(2)": 387.8, "CCSD(T)": 378.3}, {"member": "MoBr2 (X = Br)", "note": "It's within the check.", "ωB97M-V": 311.4, "PBE0-D3(BJ)": 318.0, "r²SCAN-D4": 325.0, "ωB97M(2)": 326.8, "CCSD(T)": 320.3}, {"member": "MoI2 (X = I)", "note": "It's within the check.", "ωB97M-V": 235.0, "PBE0-D3(BJ)": 246.8, "r²SCAN-D4": 250.9, "ωB97M(2)": 254.9, "CCSD(T)": 249.8}], "agreement": {"margin": 4.0, "all methods": {"on_each_member's_sign": {"agree": 4, "disagree": 0}, "on_each_pair's_order": {"agree": 6, "disagree": 0}}, "PBE0-D3(BJ) against ωB97M-V": {"on_each_member's_sign": {"agree": 4, "disagree": 0}, "on_each_pair's_order": {"agree": 6, "disagree": 0}, "mean_difference": 0.125, "mean_absolute_difference_as_percent_of_the_mean_size": 2.5, "mean_absolute_difference_in_changes_between_members_as_percent_of_their_mean_size": 9.7}, "r²SCAN-D4 against ωB97M-V": {"on_each_member's_sign": {"agree": 4, "disagree": 0}, "on_each_pair's_order": {"agree": 6, "disagree": 0}, "mean_difference": 7.45, "mean_absolute_difference_as_percent_of_the_mean_size": 2.3, "mean_absolute_difference_in_changes_between_members_as_percent_of_their_mean_size": 7.1}, "ωB97M(2) against ωB97M-V": {"on_each_member's_sign": {"agree": 4, "disagree": 0}, "on_each_pair's_order": {"agree": 6, "disagree": 0}, "mean_difference": 10.6, "mean_absolute_difference_as_percent_of_the_mean_size": 2.9, "mean_absolute_difference_in_changes_between_members_as_percent_of_their_mean_size": 6.9}, "CCSD(T) against ωB97M-V": {"on_each_member's_sign": {"agree": 4, "disagree": 0}, "on_each_pair's_order": {"agree": 6, "disagree": 0}, "mean_difference": 3.55, "mean_absolute_difference_as_percent_of_the_mean_size": 2.3, "mean_absolute_difference_in_changes_between_members_as_percent_of_their_mean_size": 8.4}}}, {"quantity": "the length of the bond that breaks, in Å", "methods_and_checks": ["Relaxed in PBE0-D3(BJ), in the DFT code. On 33 measured gas-phase bond lengths, PBE0-D3(BJ) is off by a mean of 0.009 Å (0.5%), and passes the marks that were set beforehand."], "members": [{"member": "MoF2 (X = F)", "PBE0-D3(BJ)": 1.871}, {"member": "MoCl2 (X = Cl)", "PBE0-D3(BJ)": 2.263}, {"member": "MoBr2 (X = Br)", "PBE0-D3(BJ)": 2.406}, {"member": "MoI2 (X = I)", "PBE0-D3(BJ)": 2.604}]}]}